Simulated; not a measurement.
{"formula": "CdNpMoO6", "space_group": "P4_2nm", "property": "magnetic ground state among collinear orders", "method": {"name": "r²SCAN+U (U = 1 eV on Np and 2.7 eV on Mo)", "program": "dft", "known_error": "Our tests don't give its error for the magnetic order of a compound of Np or Pu, and it can choose the wrong order, or give one to a crystal that really has none."}, "notes": ["The moments are spins alone, and a site's is that within a sphere whose radius is about 0.4 of its atom's shortest bond. That holds only a third to three quarters of a 4d or 5d ion's spin.", "A label such as O1 counts that element's sites, in the structure's order.", "The values with spin–orbit coupling rest on a further run, with no atom moved and the spins started along c. All the others leave it out. A small change in an actinide's spin doesn't show that the coupling matters little.", "The moments on neptunium are the spins alone, without the orbital moment, which opposes the spin and is usually as large or larger. The real moments on neptunium, and their order, may be quite different, or they may vanish.", "The gap in r²SCAN+U may be too narrow, but a U on Mo or W can also open a gap in a crystal that is really a metal."], "caution": "Some of these results are doubtful; see the notes after them.", "structure": {"cell": {"a": 4.885, "c": 9.918}, "sites": [["Cd", "2a", 0, 0, 0], ["Np", "2a", 0, 0, 0.3304], ["Mo", "2a", 0, 0, 0.6608], ["O", "4c", 0.1807, 0.1807, 0.5034], ["O", "4c", 0.2035, 0.2035, 0.8193], ["O", "4c", 0.2138, 0.2138, 0.18]], "relaxed_in": "r²SCAN+U (U = 1 eV on Np and 2.7 eV on Mo)", "starting_structure": "a calculated one from the Alexandria database"}, "values": {"magnetic_order": "ferromagnetic", "kind_of_order_is_decided_in_this_method": true, "net_moment_μB_per_formula_unit": 3.0, "magnetisation_T": 0.3, "site_moments_μB": {"Np": 1.36, "Mo": 1.0, "O1": -0.07, "O2": -0.07, "O3": -0.07}, "with_spin_orbit": {"sizes_of_spin_moments_μB": {"Np": 1.25, "Mo": 1.01}, "net_spin_moment_μB_per_formula_unit": 2.93}, "without_it_on_the_same_k_points": {"sizes_of_spin_moments_μB": {"Np": 1.36, "Mo": 1.0}, "net_spin_moment_μB_per_formula_unit": 3.0}, "list_of_orders": [{"order": "parallel spins", "energy_meV_per_magnetic_atom": 0}, {"order": "spins opposed in none of the Mo–Np pairs at 3.28 Å, 1/4 at 3.84 Å and half of the Np–Np pairs at 4.88 Å", "energy_meV_per_magnetic_atom": 11.3}, {"order": "spins opposed in none of the Mo–Np pairs at 3.28 Å, half at 3.84 Å and all of the Np–Np pairs at 4.88 Å", "energy_meV_per_magnetic_atom": 17.8}, {"order": "spins opposed in none of the Mo–Np pairs at 3.28 Å, all at 3.84 Å and none of the Np–Np pairs at 4.88 Å (1.0 μB on Np)", "energy_meV_per_magnetic_atom": 36}, {"order": "Mo opposed to Np (spins opposed in all of the Mo–Np pairs at 3.28 Å, all at 3.84 Å and none of the Np–Np pairs at 4.88 Å) (0.7 μB on Np)", "energy_meV_per_magnetic_atom": 58}]}, "ground_state": {"method": "r²SCAN+U", "program": "dft", "energy_above_hull_meV_per_atom": 201}, "notes_on_the_results": {"notes": ["By their coarse meshes of k-points, the list's energies can be several meV off.", "The pairs that O bridges at over 140° are Mo–O–Np at 3.84 Å (140°).", "This is the lowest state found from 14 collinear starts. The list's distances and energies, per Np or Mo atom, are from rougher runs with fewer k-points, on the structure relaxed from parallel spins. With the two compared states relaxed and with the full k-points, the best other state of short period (spins opposed in none of the Mo–Np pairs at 3.28 Å, half at 3.84 Å and all of Np–Np at 4.88 Å) lies 15.8 meV per Np or Mo atom higher. An order that turns over less often, as with two layers up and two down, or unevenly, as with one spin in four, lies closer to parallel spins, at +11.3 meV per Np or Mo atom in the rougher runs, but isn't counted as the best other state. The gap depends on the magnetic order: on the k-points of the final runs in r²SCAN+U, an order with opposed spins at +15.8 meV per Np or Mo atom has a gap about 0.6 eV wider than the given order's. The list leaves out further states, from +21 up.", "The electrons with a U may settle in several states, and this is the lowest that a search found in this cell."]}}